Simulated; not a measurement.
{"step": "CCHC(C)O* + O* → CCC(C)O* + OH*", "face": "Mo(321)", "about": "Part of a network of reactions for the thermal atomic layer deposition of Mo on itself. The slab was cut from the crystal at rev-vdW-DF2's lattice (a = 3.149 Å), and is 8.2 Å thick, with its lowest 45% of atoms held. It has narrow (110) terraces, between close-packed steps. In rev-vdW-DF2's tests of this slab with Cl, CO and an adatom, a finer k-mesh than the energies' moved an energy of adsorption by up to 0.02 eV (0.9%), a wider cell (where the site was the same) by 0.010 eV (0.5%), and more held layers by 0.007 eV (0.4%), where the percentages are of those energies' mean size.", "method": "Plane-wave PAW DFT in our DFT code. rev-vdW-DF2 made the structures and vibrations, from starts that learned potentials proposed, and r²SCAN+rVV10, optB88-vdW and RPBE are single points on those structures. optB88-vdW is close kin to rev-vdW-DF2, so their agreement shows little, and RPBE has no dispersion, so it binds large fragments too weakly. A star marks what is adsorbed. Each fragment is alone in its cell on a clean face, where a film that grows is crowded and rough. Energies are electronic, with no zero-point energy unless they say so. The slab is Mo66, with its lowest 30 atoms held, in a cell of 1.11 nm² by 25 Å, with a dipole correction. Its k-mesh is 2×2 shifted for structures and 3×3 for energies, which are extrapolated from a Gaussian smearing of 0.2 eV. Each energy had a search for lower electronic states. rev-vdW-DF2's also tested for a magnet, and the other methods have spin only where it found one. Wavenumbers are with the slab held still, so by the reduced mass the stretch of a bond to one of its atoms is too low, by up to about half where that atom is much the lighter. Reactants and products are each at their lowest found, and apart, from runs that aren't among those timed here. Atoms count as bonded within 1.22 times the sum of their covalent radii plus 0.1 Å, and hollows of different stacking aren't told apart.", "search": "The learned potential PET-MAD began 18 scans and 40 guesses with the bonds half made, and refined the lowest, which it also tried at 24 other places. Another learned potential climbed from 32 copies of the lowest tops. DFT tried 2 of the lowest paths, and a lower one may exist. Moves between sites and conformers are taken to be faster than the step. One calculator jumped between all these structures, which is the likely cause of any warning on its trajectory's energy.", "known_errors": ["Against 15 barriers of small molecules on Ru, Rh, Ir and NiAl, derived from measurements (three are those of functionals that match molecular beams, one of them RPBE), the mean absolute error was 0.41 eV (46% of the mean size) in rev-vdW-DF2, 0.50 (55%) in r²SCAN+rVV10, 0.35 (39%) in optB88-vdW and 0.16 (18%) in RPBE. On average rev-vdW-DF2 put the 7 from the gas 0.56 eV (77%) too low, the 5 splittings on the surface 0.29 eV (31%) too low and the 3 recombinations 0.28 eV (22%) too high. In rev-vdW-DF2, 29 differences between them of over 0.2 eV (0.87 on average) were 58% off, and 86% had the right sign. So rev-vdW-DF2 missed our pass mark (0.2 eV and 25%, with differences under 50% off and 85% right in sign). RPBE met it. Trends between faces are barely tested. No measured case had a halogen, a precursor or a large ligand, or was on Mo or a silicide.", "A random 162 steps were searched again on PET-MAD alone, about three times as hard and from another seed. In rev-vdW-DF2 its top was over 0.1 eV lower (about 14% of a typical barrier) in 24, and that much higher in 11. Only 10 of the lower ones were converged saddles that lead to the products, and those were at most 0.5 eV lower.", "As a test of the program alone, VASP made r²SCAN+rVV10 single points on the same structures for 1099 steps of smaller fragments without spin. Its barriers differed from our DFT code's by a mean 0.004 eV (0.6% of their mean size), and by at most 0.03."], "outcome": "The top is a saddle that was converged on DFT's forces, with a negative curvature along its mode. DFT relaxations from its two sides gave the structures before and after it. Those could stop at 0.05 eV/Å, so either may be a shelf and no true minimum.", "top_above_the_reactants_eV": {"rev-vdW-DF2": 1.88, "r²SCAN+rVV10": 1.96, "optB88-vdW": 1.9, "RPBE": 1.87, "range": "0.09 eV, 5% of their mean size (0.08 eV without RPBE)"}, "reaction_energy_eV": {"rev-vdW-DF2": 0.83, "r²SCAN+rVV10": 0.79, "optB88-vdW": 0.84, "RPBE": 0.7, "range": "0.14 eV, 18% of their mean size (0.05 eV without RPBE)", "signs": "agree"}, "rates": {"about": "By transition-state theory, at kT/h over the highest in free energy of the top and the two sides, with no tunnelling, diffusion or count of equivalent paths. Where two fragments meet, a constant is per site, and is to be multiplied by both coverages. The adsorbate's atoms vibrate harmonically on a rigid slab, with imaginary modes and those under 50 cm⁻¹ raised to that, which understates the entropy of what is loosely bound.", "°C": [200, 300, 400], "forward": {"rev-vdW-DF2_zero_point_change_to_the_top_eV": -0.13, "rev-vdW-DF2_prefactor_over_the_top_at_300_°C_per_s": "1.6e+13", "log10_rate_constant_per_s": {"rev-vdW-DF2": [-5.5, -2.2, 0.1], "r²SCAN+rVV10": [-6.4, -2.9, -0.4], "optB88-vdW": [-5.7, -2.3, 0.0], "RPBE": [-5.4, -2.1, 0.2], "range": [1.0, 0.8, 0.6], "range_without_RPBE": [0.9, 0.7, 0.5]}}, "backward": {"rev-vdW-DF2_zero_point_change_to_the_top_eV": -0.11, "rev-vdW-DF2_prefactor_over_the_top_at_300_°C_per_s": "4.4e+12", "log10_rate_constant_per_s": {"rev-vdW-DF2": [2.5, 4.3, 5.5], "r²SCAN+rVV10": [1.3, 3.3, 4.7], "optB88-vdW": [2.5, 4.3, 5.6], "RPBE": [1.3, 3.3, 4.7], "range": [1.2, 1.0, 0.9], "range_without_RPBE": [1.2, 1.0, 0.9]}}}, "in_rev-vdW-DF2": {"apart": {"CCHC(C)O*": "C to 3 Mo (×2); C to 1 Mo; C to 2 Mo; O to 2 Mo", "O*": "O to 3 Mo", "CCC(C)O*": "C to 3 Mo (×2); C to 2 Mo (×2); O to 2 Mo", "OH*": "O to 2 Mo"}, "along_the_path": {"before": {"eV_against_the_top_on_the_structures_mesh": -1.25, "parting_C2–H3_Å": 1.1, "forming_H3–O7_Å": 2.32, "bonded": "C to 3 Mo (×2); C to 1 Mo; C to 2 Mo; O to 2 Mo (×2)"}, "top": {"eV_against_the_top_on_the_structures_mesh": 0.0, "parting_C2–H3_Å": 1.51, "forming_H3–O7_Å": 1.13, "bonded": "C to 3 Mo (×2); C to 1 Mo; C to 2 Mo; O to 2 Mo (×2)"}, "after": {"eV_against_the_top_on_the_structures_mesh": -0.87, "parting_C2–H3_Å": 3.04, "forming_H3–O7_Å": 0.98, "bonded": "C to 3 Mo (×2); C to 2 Mo; C to 4 Mo; O to 2 Mo (×2)"}}, "at_the_top": {"bonds_to_the_slab_Å": {"C1–Mo(s)": [2.07, 2.22, 2.22], "C2–Mo(s)": [2.65], "C4–Mo(s)": [2.44, 2.5], "C5–Mo(s)": [2.01, 2.17, 2.36], "O6–Mo(s)": [2.16, 2.18], "O7–Mo(s)": [1.98, 2.14]}, "own_bonds_Å": {"C1–C2": 1.37, "C2–C4": 1.45, "C4–C5": 1.42, "C4–O6": 1.39, "H3–O7": 1.13}, "bader_charge_e": -3.14, "bader_charges_e": {"C1": -0.77, "C2": -0.27, "H3": 0.47, "C4": 0.4, "C5": -0.84, "O6": -1.06, "O7": -1.07}, "work_function_eV": {"clean": 4.45, "with_it": 4.82}, "d_band_centre_of_the_bonded_atoms_when_clean_eV": -0.19, "largest_move_of_a_slab_atom_Å": 0.17, "wavenumbers_cm-1": "1144i 177 194 255 291 296 357 376 408 426 431 532 541 596 670 871 1047 1099 1250 1337 1503", "structure_Å": "C1 0.00 0.00 0.42; C2 0.04 -1.18 1.11; H3 -1.25 -1.55 1.80; C4 0.89 -2.35 0.94; C5 2.10 -2.23 0.20; O6 0.46 -3.55 1.48; O7 -2.19 -2.16 1.63; Mo(s) -1.10 -0.64 -1.40; Mo(s) -0.13 1.80 -0.61; Mo(s) 1.91 -0.06 -0.70; Mo(s) -1.20 -3.31 0.12; Mo(s) 0.86 -2.56 -1.55; Mo(s) 3.88 -1.95 -0.70; Mo(s) 0.88 -5.15 0.06; Mo(s) -3.24 -1.44 0.12"}}, "run_times": ["a search for a fragment's poses with the learned potential PET-MAD (72 atoms): 395 s on 16 vCPUs (AMD EPYC).", "a search for a step's saddles with the learned potential PET-MAD (73 atoms): 292 s on 16 vCPUs (Intel Xeon).", "rev-vdW-DF2 search for a saddle and its ends in our DFT code, with the learned potential PET-MAD choosing the steps (73 atoms): 585 s on 16 vCPUs (AMD EPYC).", "rev-vdW-DF2 relaxation of a slab in our DFT code (66 atoms): 29 s on 16 vCPUs (AMD EPYC).", "rev-vdW-DF2 single point on a slab in our DFT code, with a search for lower electronic states, 3 runs (66 to 73 atoms): 16 to 301 s each on 16 vCPUs (AMD EPYC).", "r²SCAN+rVV10 single point on a slab in our DFT code, with a search for lower electronic states, 2 runs (66 to 73 atoms): 117 to 397 s each on 16 vCPUs (AMD EPYC, Intel Xeon).", "optB88-vdW single point on a slab in our DFT code, with a search for lower electronic states, 2 runs (66 to 73 atoms): 36 to 65 s each on 16 vCPUs (AMD EPYC).", "RPBE single point on a slab in our DFT code, with a search for lower electronic states, 2 runs (66 to 73 atoms): 34 to 63 s each on 16 vCPUs (AMD EPYC).", "searches for saddles and their ends with a learned potential, and not DFT (73 atoms): 24 s on one shared H100.", "rev-vdW-DF2 force constants of an adsorbate by finite differences in our DFT code, 2 runs (73 atoms): 276 to 310 s each on 16 vCPUs (AMD EPYC)."]}